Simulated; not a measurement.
{"formula": "Na3Y2MnS6", "space_group": "C2/m", "property": "effective masses", "method": {"name": "r²SCAN without spin–orbit coupling or phonons, as the bare bands' conductivity masses, averaged over each edge's carriers at 300 K", "program": "The DFT code and BoltzTraP2 26.3.1", "known_error": "Our tests don't cover masses that fail their checks, or that are from a gap under 0.1 eV."}, "notes": ["Carrier masses, by BoltzTraP2 on the DFT code's bands in r²SCAN without spin–orbit coupling, whose gap is 0.06 eV. They are averaged over the carriers in all of a band edge's valleys at 300 K, with one relaxation time. Below, k is in the reciprocal axes of the conventional cell. The figures in these notes are only a guide, and aren't given as values.", "The remaining notes are on the crystal's structure and ground state.", "r²SCAN can choose the wrong magnetic order, or give one to a crystal that really has none."], "caution": "Some of these results are doubtful; see the notes after them.", "structure": {"cell": {"a": 6.648, "b": 11.666, "c": 6.96, "beta": 108.19}, "sites": [["Na", "2a", 0, 0, 0], ["Na", "4g", 0, 0.3319, 0], ["Y", "4h", 0, 0.1692, 0.5], ["Mn", "2d", 0, 0.5, 0.5], ["S", "4i", 0.2707, 0, 0.7092], ["S", "8j", 0.2368, 0.3412, 0.7276]], "relaxed_in": "r²SCAN", "starting_structure": "a calculated one from the Alexandria database"}, "values": {"electron_mass_mₑ": null, "hole_mass_mₑ": null}, "ground_state": {"method": "r²SCAN", "program": "dft", "energy_above_hull_meV_per_atom": 53, "magnetic_order": "ferromagnetic", "kind_of_order_is_decided_in_this_method": false}, "notes_on_the_results": {"notes": ["Electrons, whose edge lies at a point near k = (0.37, 0, −0.28): 1.00 mₑ along b, 1.20 at 8° from [101] and 2.26 at 5° from [10−1], with a harmonic mean of 1.32. Their density-of-states mass, that of one band with both spins which would hold as many carriers as all their valleys do, is 1.15 mₑ. At the edge's own wavevector, the next band of its spin lies 2.73 eV higher. Among the states within 0.1 eV of the edge, that vertical distance falls to about 2.20 eV. The other spin's edge lies about 1.54 eV higher.", "Holes, whose edge lies at the zone-boundary point k = (0, 1, 0): 0.83 mₑ at 5° from [101], 1.19 along b and 4.02 at 8° from [10−1], with a harmonic mean of 1.31. Their density-of-states mass, that of one band with both spins which would hold as many carriers as all their valleys do, is 0.92 mₑ. At the edge's own wavevector, the next band of its spin lies 1.16 eV lower. Among the states within 0.1 eV of the edge, that vertical distance falls to about 0.83 eV. The other spin's edge lies about 0.67 eV lower.", "With a gap under 0.1 eV the masses are unsure, since a slight error in the levels could close it, or change a light mass greatly.", "The remaining notes are on the crystal's structure and ground state.", "The magnetic order is undecided, since the lowest states are too close to rank with confidence.", "The gap depends on the order: in r²SCAN and on the same k-points, another state, with opposed spins and no net moment, has a gap of 0.26 eV.", "Calculated moments can open a gap as narrow as this crystal's in one that is really a metal, as r²SCAN's do in TaSe₂, though a real gap may also be wider."]}, "run_times": {"this_property": ["r²SCAN single point with band energies, 6 runs (12 atoms, 8×8×8 k-mesh, spin-polarised): from 35 s (bands at 75 k-points) to 61 s (bands at 320 k-points) on 16 vCPUs (Intel Xeon), summing to 4.9 min.", "BoltzTraP2, band interpolation and Boltzmann transport (12 atoms, 2 bands, 579 irreducible k-points): 4 s on 4 vCPUs (Intel Xeon).", "Together these used 78 vCPU-minutes."]}}